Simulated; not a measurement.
{"subject": "A step of wet etching: the Si–C bond of Si(OH)₃–CH₃, attacked in water by peracetic acid, as an oxidant, with 3 further water molecules", "context": "The cluster is a free molecule that stands for one site of a low-k organosilicate, with no lattice to hold it. The etchant is met in mixtures of HF, H₂O₂ and acetic acid. Clusters and etchants are crossed systematically, so this needn't be a workable etch, and one step's rate isn't a film's etch rate.", "cluster_smiles": "O[Si:1](O)(O)[CH3:2]", "etchant_smiles": "[OH:3][O:4]C(C)=O", "numbered_atoms": "1 is the centre, 2 leaves it, and 3 or an atom like it attacks, and parts from 4. Protons on N, O, S and halogens are free to move, so the names are of the starting forms.", "total_charge": 0, "method": {"search": "A learned potential (OrbMol-v2), with a correction for the solvent that we fitted to DFT, searched at random for the complexes, intermediates and saddles, with protons passing directly or by way of the other molecules. It kept only paths on which the named etchant breaks the named bond, though a water may bind the centre too, and which leave the cluster's other bonds whole. So an attack by another of the molecules, on another bond or on a capping group may be faster. Most of that search ran on a quicker network that we taught to copy the potential, which then refined the lowest. All structures are closed shells, so no path by way of radicals, or of the solid's own electrons and holes, was searched.", "structures_and_vibrations": "B3LYP-D4 in PySCF, in a C-PCM continuum of water with SMD's radii (but at least 2 Å for metals), then converged the lowest candidates, followed each saddle downhill to both its ends by relaxations in short steps, and gave the vibrations, by differences of its forces. Its basis is def2-SVP on H to F, and def2-TZVP on heavier atoms without the main groups' f functions, with diffuse functions on N, chalcogens and halogens. Every structure, vibration and energy here is from DFT or beyond. ", "energies": "Final energies are single points by PySCF, in the def2-TZVPD basis with density fitting, in SMD's continuum of water at 25 °C, with SMD18's radii for Br and I and at least 2 Å for each metal. Elements past Kr have def2's scalar-relativistic core potentials, and there is no other relativity, no spin–orbit coupling and no counterpoise correction. The second continuum is C-PCM, with 1.2 times the van der Waals radii (1.32 Å for H, and at least 2.4 Å for metals) and no surface tensions. The values in a vacuum are on the same structures. There most ions with two or more negative charges don't bind their last electrons, which only the basis holds in. CCSD(T) is a composite estimate of its basis limit in a vacuum, with ωB97M-V's solvation energy added: Hartree–Fock in quadruple zeta, MP2's correlation extrapolated from triple and quadruple zeta (both by PySCF), and Psi4's DLPNO-CCSD(T) less its local MP2 in triple zeta, with its normal cut-offs, but for a tight one on pairs and looser ones on triples. The bases are jun-cc-pV(n+d)Z for H, B to F and Al to Cl, cc-pwCVnZ for the d block, and aug-cc-pwCVnZ less its highest diffuse shell for the heavier p block, with core potentials from Cu on. The d block's outer cores and the heavier p block's d shells are correlated, and other cores are frozen. On 14 small reactions of ours, the local approximation was 0.014 eV (0.6% of their mean size) from canonical CCSD(T) on average, and at most 0.04 eV (3%), and bound every complex a little too weakly.", "charges_and_bond_orders": "Charges, Wiberg's bond orders (both in intrinsic atomic orbitals) and frontier levels are ωB97M-V's in SMD. Atoms are numbered by their lines in that point's own structure, and angles are in degrees.", "free_energies": "A free energy adds to each method's energy the zero-point and thermal terms of a rigid rotor and harmonic oscillator, with Grimme's free-rotor entropy for soft modes, at 1 mol/L. Each state is the lowest arrangement that was found for it, with no symmetry number or entropy of conformers, so values are for one bond. Changes of conformer and of hydrogen bonds, the moves of protons away from an intermediate's centre or within the reactants' and products' complexes, and a metal's uptake of water are all taken to be fast.", "barriers_and_rates": "The barrier is the largest rise in free energy along the path, from the separate reactants, their complex, or any intermediate that is reached before that rise's top. B3LYP-D4, with estimated thermal terms, judges which minima off the path are so reached. But where such a minimum seemed deep enough to raise the barrier, and its way in lay within about 30 kJ/mol of that top, ωB97M-V at 25 °C settles it for all methods. Every method's barrier is along the path that is lowest by ωB97M-V, which needn't be its own lowest. Rates are Eyring's, with no tunnelling or recrossing. The continuum is that of pure water at 25 °C at every temperature, which is a rough stand-in for a hot or concentrated bath, and its own entropy is counted in the energy. Bringing molecules together costs a gas's entropy here, so a barrier from the separate reactants probably grows too fast with temperature, by roughly 15 kJ/mol in 100 K, and these rates give no reliable activation energy."}, "known_errors": "These calculations missed their check against measurements, in every method. On 31 measured rates of molecules in water, ωB97M-V's barriers are 13 kJ/mol (17%) off on average, which is over a hundredfold in rate. It orders 49 of 53 clearly different pairs of molecules' rates rightly, but its differences are about as far off as the measured ones are large. Against 19 etch rates of Si, Ge and their compounds, each taken as one site's barrier, it's 27 kJ/mol (30%) off, and orders only 16 of 21 clear pairs rightly, so it doesn't predict selectivities. Its 22 activation energies are 30 kJ/mol (51%) too low on average. No molecule tested an oxidation, fluoride's attack on Si, or any bond of Si or Ge but Si–O, and nothing tested HfO₂, ZrO₂, a low-k film or any III–V compound but AlN. In our oxidations by peroxides, ωB97M-V is on average 14 kJ/mol (about 12% of the barrier) above CCSD(T) at 100 highest saddles whose O–O is over 1.7 Å, by up to 49, but on average level with it at 292 shorter ones. So a barrier with a long O–O is probably too high, and its choice between two mechanisms with unlike O–O lengths is unreliable. The products' complex is the lowest oxidised form that was found, which may lie further steps beyond the last saddle. In our own tests, three new searches in place of the one, with an earlier and less thorough way of following them up, moved 102 barriers by 4 kJ/mol (6%) on average, 13 of them by over 10, and by at most 26. Converging and vibrating the structures again in a triple-zeta basis on every atom moved 21 smaller cases' barriers by 1.2 kJ/mol (1.4%) on average, and by at most 4. The forces leave out the grid's response. Adding it, on a finer grid, moved 34 structures' free energies by 0.3 kJ/mol on average (0.4% of a typical barrier), and by at most 3.", "separate_reactants": {"about": "The zero of every level is the cluster alone at 1 mol/L, and the etchant together with its waters at 1 mol/L, each in the continuum.", "cluster": {"centre": "Si2", "centre's_charge": 1.86, "centre's_neighbours": [{"atoms": "Si2–C1", "group": "CH₃, which leaves", "length_ang": 1.842, "bond_order": 0.79, "charge": -0.95}, {"atoms": "Si2–O3", "group": "OH", "length_ang": 1.65, "bond_order": 0.74, "charge": -0.92, "hydrogen_bonds_accepted": 0, "angle_from_the_leaving_atom": 114}, {"atoms": "Si2–O4", "group": "OH", "length_ang": 1.65, "bond_order": 0.74, "charge": -0.92, "hydrogen_bonds_accepted": 0, "angle_from_the_leaving_atom": 114}, {"atoms": "Si2–O5", "group": "OH", "length_ang": 1.651, "bond_order": 0.75, "charge": -0.92, "hydrogen_bonds_accepted": 0, "angle_from_the_leaving_atom": 106}], "highest_filled_eV": -11.13, "lowest_empty_eV": 0.699}, "etchant_with_its_waters": {"molecules": "C₂H₄O₃ + 3 H₂O", "highest_filled_eV": -11.032}}, "mechanism": "oxidation in several steps", "lowest_path_found": [{"point": "the reactants' complex", "molecules": "SiCH₆O₃ + C₂H₄O₃ + 3 H₂O", "free_energy_at_25_C_kJ_per_mol": {"ωB97M-V": 15.2, "PBE0-D3(BJ)": 12.0, "r²SCAN-D4": 10.0, "LC-ωPBE-D3(BJ)": 17.3, "ωB97M-V in C-PCM": 22.1}, "energy_without_thermal_terms_by_ωB97M-V_kJ_per_mol": -50.4, "centre": "Si2", "centre's_charge": 1.83, "centre's_neighbours": [{"atoms": "Si2–C5", "group": "CH₃, which leaves", "length_ang": 1.84, "bond_order": 0.82, "charge": -0.94}, {"atoms": "Si2–O1", "group": "OH", "length_ang": 1.642, "bond_order": 0.78, "charge": -0.94, "hydrogen_bonds_accepted": 0, "angle_from_the_leaving_atom": 109}, {"atoms": "Si2–O3", "group": "OH", "length_ang": 1.665, "bond_order": 0.71, "charge": -0.9, "hydrogen_bonds_accepted": 1, "angle_from_the_leaving_atom": 111}, {"atoms": "Si2–O4", "group": "OH", "length_ang": 1.651, "bond_order": 0.75, "charge": -0.93, "hydrogen_bonds_accepted": 0, "angle_from_the_leaving_atom": 109}]}, {"point": "saddle 1", "what": "Between the two ends of its descents, Si2–O6 forms.", "unstable_mode_per_cm": "126i", "that_mode_mostly_changes": ["Si2–O6"], "free_energy_at_25_C_kJ_per_mol": {"ωB97M-V": 99.2, "PBE0-D3(BJ)": 96.7, "r²SCAN-D4": 88.2, "LC-ωPBE-D3(BJ)": 104.5, "ωB97M-V in C-PCM": 111.0}, "energy_without_thermal_terms_by_ωB97M-V_kJ_per_mol": 30.0, "centre": "Si2", "centre's_charge": 1.8, "centre's_neighbours": [{"atoms": "Si2–C5", "group": "CH₃, which leaves", "length_ang": 1.856, "bond_order": 0.8, "charge": -0.93}, {"atoms": "Si2–O1", "group": "OH", "length_ang": 1.658, "bond_order": 0.75, "charge": -0.91, "hydrogen_bonds_accepted": 0, "angle_from_the_leaving_atom": 122}, {"atoms": "Si2–O3", "group": "OH", "length_ang": 1.681, "bond_order": 0.67, "charge": -0.86, "hydrogen_bonds_accepted": 1, "angle_from_the_leaving_atom": 115}, {"atoms": "Si2–O4", "group": "OH", "length_ang": 1.704, "bond_order": 0.64, "charge": -0.89, "hydrogen_bonds_accepted": 1, "angle_from_the_leaving_atom": 104}, {"atoms": "Si2–O6", "group": "O(O)", "length_ang": 2.343, "bond_order": 0.22, "charge": -0.63, "hydrogen_bonds_accepted": 0, "angle_from_the_leaving_atom": 80}]}, {"point": "intermediate 1", "what": "an adduct", "molecules": "SiC₃H₉O₆⁻ + H₃O⁺ + 2 H₂O", "free_energy_at_25_C_kJ_per_mol": {"ωB97M-V": 91.5, "PBE0-D3(BJ)": 87.2, "r²SCAN-D4": 76.3, "LC-ωPBE-D3(BJ)": 94.6, "ωB97M-V in C-PCM": 96.8}, "energy_without_thermal_terms_by_ωB97M-V_kJ_per_mol": 18.1, "centre": "Si2", "centre's_charge": 1.77, "centre's_neighbours": [{"atoms": "Si2–C5", "group": "CH₃, which leaves", "length_ang": 1.875, "bond_order": 0.77, "charge": -0.92}, {"atoms": "Si2–O1", "group": "OH", "length_ang": 1.702, "bond_order": 0.66, "charge": -0.85, "hydrogen_bonds_accepted": 1, "angle_from_the_leaving_atom": 121}, {"atoms": "Si2–O3", "group": "OH", "length_ang": 1.7, "bond_order": 0.68, "charge": -0.88, "hydrogen_bonds_accepted": 1, "angle_from_the_leaving_atom": 122}, {"atoms": "Si2–O4", "group": "OH", "length_ang": 1.757, "bond_order": 0.56, "charge": -0.9, "hydrogen_bonds_accepted": 1, "angle_from_the_leaving_atom": 96}, {"atoms": "Si2–O6", "group": "O(O)", "length_ang": 1.915, "bond_order": 0.43, "charge": -0.56, "hydrogen_bonds_accepted": 0, "angle_from_the_leaving_atom": 85}]}, {"point": "saddle 2", "what": "Between the two ends of its descents, C5–O6 forms, Si2–C5 breaks, O6–O7 breaks and H27 moves from O12 to O10.", "unstable_mode_per_cm": "518i", "that_mode_mostly_changes": ["O6–O7", "C5–O6"], "free_energy_at_25_C_kJ_per_mol": {"ωB97M-V": 160.8, "PBE0-D3(BJ)": 136.6, "r²SCAN-D4": 97.0, "LC-ωPBE-D3(BJ)": 180.7, "ωB97M-V in C-PCM": 171.7}, "energy_without_thermal_terms_by_ωB97M-V_kJ_per_mol": 94.5, "centre": "Si2", "centre's_charge": 1.81, "centre's_neighbours": [{"atoms": "Si2–C5", "group": "CH₃, which leaves", "length_ang": 2.047, "bond_order": 0.51, "charge": -0.8}, {"atoms": "Si2–O1", "group": "OH", "length_ang": 1.725, "bond_order": 0.61, "charge": -0.88, "hydrogen_bonds_accepted": 1, "angle_from_the_leaving_atom": 168}, {"atoms": "Si2–O3", "group": "OH", "length_ang": 1.677, "bond_order": 0.7, "charge": -0.92, "hydrogen_bonds_accepted": 0, "angle_from_the_leaving_atom": 96}, {"atoms": "Si2–O4", "group": "OH", "length_ang": 1.698, "bond_order": 0.64, "charge": -0.88, "hydrogen_bonds_accepted": 1, "angle_from_the_leaving_atom": 89}, {"atoms": "Si2–O6", "group": "O(O)", "length_ang": 1.696, "bond_order": 0.63, "charge": -0.53, "hydrogen_bonds_accepted": 0, "angle_from_the_leaving_atom": 72}], "other_changing_bonds": [{"atoms": "C5–O6", "length_ang": 2.22, "bond_order": 0.24}, {"atoms": "O6–O7", "length_ang": 1.712, "bond_order": 0.64}]}, {"point": "the products' complex", "molecules": "SiCH₆O₄ + C₂H₄O₂ + 3 H₂O", "free_energy_at_25_C_kJ_per_mol": {"ωB97M-V": -322.5, "PBE0-D3(BJ)": -319.5, "r²SCAN-D4": -318.2, "LC-ωPBE-D3(BJ)": -320.5, "ωB97M-V in C-PCM": -320.1}, "energy_without_thermal_terms_by_ωB97M-V_kJ_per_mol": -389.6, "centre": "Si2", "centre's_charge": 1.94, "centre's_neighbours": [{"atoms": "Si2–C5", "group": "CH₃(O), which leaves", "length_ang": 2.74, "bond_order": 0, "charge": -0.22}, {"atoms": "Si2–O1", "group": "OH", "length_ang": 1.634, "bond_order": 0.76, "charge": -0.91, "hydrogen_bonds_accepted": 0}, {"atoms": "Si2–O3", "group": "OH", "length_ang": 1.626, "bond_order": 0.78, "charge": -0.94, "hydrogen_bonds_accepted": 0}, {"atoms": "Si2–O4", "group": "OH", "length_ang": 1.624, "bond_order": 0.78, "charge": -0.94, "hydrogen_bonds_accepted": 0}, {"atoms": "Si2–O6", "group": "O(C)", "length_ang": 1.657, "bond_order": 0.66, "charge": -0.73, "hydrogen_bonds_accepted": 1}]}], "barrier": {"at_25_C_kJ_per_mol": {"ωB97M-V": 160.8, "PBE0-D3(BJ)": 136.6, "r²SCAN-D4": 97.0, "LC-ωPBE-D3(BJ)": 180.7, "ωB97M-V in C-PCM": 171.7}, "range_over_the_methods_kJ_per_mol": 83.7, "that_range_as_percent_of_ωB97M-V's_barrier": 52, "by_ωB97M-V_it_runs": "from the separate reactants to saddle 2", "its_parts_by_ωB97M-V_kJ_per_mol": {"energy_in_a_vacuum": 93.8, "the_continuum": 0.8, "zero_point_energy": 8.0, "thermal_enthalpy": -5.0, "minus_T_times_entropy": 63.3}, "the_same_rise_by_the_structures'_B3LYP-D4_kJ_per_mol": 133.9}, "rates": [{"celsius": 25, "barrier_by_ωB97M-V_kJ_per_mol": 160.8, "log10_of_the_rate_per_second_with_1_mol_per_L_of_etchant": {"ωB97M-V": -15.4, "PBE0-D3(BJ)": -11.1, "r²SCAN-D4": -4.2, "LC-ωPBE-D3(BJ)": -18.9, "ωB97M-V in C-PCM": -17.3}, "log10_of_the_dilute_rate_constant_from_the_separate_reactants_by_ωB97M-V_L_per_mol_s": -15.4}, {"celsius": 80, "barrier_by_ωB97M-V_kJ_per_mol": 172.6, "log10_of_the_rate_per_second_with_1_mol_per_L_of_etchant": {"ωB97M-V": -12.7, "PBE0-D3(BJ)": -9.1, "r²SCAN-D4": -3.2, "LC-ωPBE-D3(BJ)": -15.6, "ωB97M-V in C-PCM": -14.3}}], "another_path": {"mechanism": "oxidation in several steps", "points": ["the reactants' complex", {"point": "saddle 3", "what": "Between the two ends of its descents, Si2–O6 forms and H28 moves from O13 to O4.", "unstable_mode_per_cm": "86i", "that_mode_mostly_changes": ["Si2–O6"], "free_energy_at_25_C_kJ_per_mol": {"ωB97M-V": 104.7, "PBE0-D3(BJ)": 100.9, "r²SCAN-D4": 92.9, "LC-ωPBE-D3(BJ)": 109.4, "ωB97M-V in C-PCM": 116.1}, "energy_without_thermal_terms_by_ωB97M-V_kJ_per_mol": 35.8, "centre": "Si2", "centre's_charge": 1.8, "centre's_neighbours": [{"atoms": "Si2–C5", "group": "CH₃, which leaves", "length_ang": 1.85, "bond_order": 0.81, "charge": -0.93}, {"atoms": "Si2–O1", "group": "OH", "length_ang": 1.666, "bond_order": 0.71, "charge": -0.87, "hydrogen_bonds_accepted": 1, "angle_from_the_leaving_atom": 119}, {"atoms": "Si2–O3", "group": "OH", "length_ang": 1.658, "bond_order": 0.73, "charge": -0.89, "hydrogen_bonds_accepted": 1, "angle_from_the_leaving_atom": 117}, {"atoms": "Si2–O4", "group": "OH", "length_ang": 1.706, "bond_order": 0.63, "charge": -0.86, "hydrogen_bonds_accepted": 1, "angle_from_the_leaving_atom": 104}, {"atoms": "Si2–O6", "group": "O(O)", "length_ang": 2.463, "bond_order": 0.17, "charge": -0.65, "hydrogen_bonds_accepted": 0, "angle_from_the_leaving_atom": 79}], "other_changing_bonds": [{"atoms": "O4–H28", "length_ang": 1.566, "bond_order": 0.17}, {"atoms": "O13–H28", "length_ang": 1.025, "bond_order": 0.66}]}, {"point": "intermediate 2", "what": "an adduct", "molecules": "SiC₃H₁₀O₆ + 3 H₂O", "free_energy_at_25_C_kJ_per_mol": {"ωB97M-V": 57.2, "PBE0-D3(BJ)": 60.0, "r²SCAN-D4": 52.4, "LC-ωPBE-D3(BJ)": 61.2, "ωB97M-V in C-PCM": 59.5}, "energy_without_thermal_terms_by_ωB97M-V_kJ_per_mol": -5.8, "centre": "Si2", "centre's_charge": 1.77, "centre's_neighbours": [{"atoms": "Si2–C5", "group": "CH₃, which leaves", "length_ang": 1.866, "bond_order": 0.78, "charge": -0.92}, {"atoms": "Si2–O1", "group": "OH", "length_ang": 1.669, "bond_order": 0.73, "charge": -0.91, "hydrogen_bonds_accepted": 0, "angle_from_the_leaving_atom": 124}, {"atoms": "Si2–O3", "group": "OH", "length_ang": 1.682, "bond_order": 0.69, "charge": -0.89, "hydrogen_bonds_accepted": 1, "angle_from_the_leaving_atom": 119}, {"atoms": "Si2–O4", "group": "OH₂", "length_ang": 1.907, "bond_order": 0.39, "charge": -0.72, "hydrogen_bonds_accepted": 0, "angle_from_the_leaving_atom": 90}, {"atoms": "Si2–O6", "group": "O(O)", "length_ang": 1.835, "bond_order": 0.5, "charge": -0.54, "hydrogen_bonds_accepted": 0, "angle_from_the_leaving_atom": 89}], "imaginary_modes_counted_as_real_per_cm": ["164i"]}, {"point": "saddle 4", "what": "Between the two ends of its descents, C5–O6 forms, Si2–C5 breaks, O6–O7 breaks and H20 moves from O4 to O10.", "unstable_mode_per_cm": "531i", "that_mode_mostly_changes": ["O6–O7", "C5–O6"], "free_energy_at_25_C_kJ_per_mol": {"ωB97M-V": 168.5, "PBE0-D3(BJ)": 146.0, "r²SCAN-D4": 108.2, "LC-ωPBE-D3(BJ)": 190.9, "ωB97M-V in C-PCM": 169.1}, "energy_without_thermal_terms_by_ωB97M-V_kJ_per_mol": 106.6, "centre": "Si2", "centre's_charge": 1.83, "centre's_neighbours": [{"atoms": "Si2–C5", "group": "CH₃, which leaves", "length_ang": 1.996, "bond_order": 0.55, "charge": -0.78}, {"atoms": "Si2–O1", "group": "OH", "length_ang": 1.694, "bond_order": 0.65, "charge": -0.94, "hydrogen_bonds_accepted": 0, "angle_from_the_leaving_atom": 93}, {"atoms": "Si2–O3", "group": "OH", "length_ang": 1.658, "bond_order": 0.74, "charge": -0.89, "hydrogen_bonds_accepted": 1, "angle_from_the_leaving_atom": 128}, {"atoms": "Si2–O4", "group": "OH₂", "length_ang": 1.756, "bond_order": 0.53, "charge": -0.73, "hydrogen_bonds_accepted": 0, "angle_from_the_leaving_atom": 119}, {"atoms": "Si2–O6", "group": "O(O)", "length_ang": 1.729, "bond_order": 0.58, "charge": -0.53, "hydrogen_bonds_accepted": 0, "angle_from_the_leaving_atom": 71}], "other_changing_bonds": [{"atoms": "O4–H20", "length_ang": 1.028, "bond_order": 0.63}, {"atoms": "C5–O6", "length_ang": 2.174, "bond_order": 0.28}, {"atoms": "O6–O7", "length_ang": 1.767, "bond_order": 0.57}, {"atoms": "O10–H20", "length_ang": 1.507, "bond_order": 0.19}]}, "the products' complex"], "barrier_at_25_C_kJ_per_mol": {"ωB97M-V": 168.5, "PBE0-D3(BJ)": 146.0, "r²SCAN-D4": 108.2, "LC-ωPBE-D3(BJ)": 190.9, "ωB97M-V in C-PCM": 169.1}}, "net_reaction": {"about": "That bond's reaction with the neutral reagent, between separate molecules in the continuum with no explicit water, each at 1 mol/L but for water, which is pure. The path's own products may differ from these, as by taking up water. Against eight measured equilibria, ωB97M-V's net reactions are 28 kJ/mol (109%) too favourable for the four in which HF replaces a borate's OH, and 6 (47%) off on average for the rest.", "smiles": "CC(=O)OO + C[Si](O)(O)O >> CC(=O)O + CO[Si](O)(O)O", "free_energy_at_25_C_kJ_per_mol": {"ωB97M-V": -330.1, "PBE0-D3(BJ)": -321.0, "r²SCAN-D4": -316.9, "LC-ωPBE-D3(BJ)": -329.8, "CCSD(T)": -336.8, "ωB97M-V in C-PCM": -330.2}, "energy_without_thermal_terms_by_ωB97M-V_kJ_per_mol": -338.8}, "other_saddles_or_held_points": {"about": "These are the structures' own B3LYP-D4 energies, with no thermal terms, above the reactants' complex. None is on the paths above.", "list": [{"between": ["the reactants' complex", "an adduct"], "is_a_saddle": true, "energy_kJ_per_mol": 104.5, "changing_bonds_ang": ["Si–O 1.83", "O–H 1.20", "O–H 1.23", "O–H 1.04", "O–H 1.51"]}, {"between": ["an adduct", "a side reaction's product"], "is_a_saddle": true, "energy_kJ_per_mol": 111.8, "changing_bonds_ang": ["O–H 1.16", "O–H 1.28"]}, {"between": ["the reactants' complex", "the products' complex"], "is_a_saddle": true, "energy_kJ_per_mol": 138.8, "changing_bonds_ang": ["Si–C 2.01", "C–O 2.17", "O–O 1.77"]}]}, "starts_in_the_search": 6461, "doubts": ["Some of these results are doubtful; see the notes after them."], "series": ["Si–CH₃, with OH or F on the centre, in which what changes is the number of F groups on the centre", "Si–CH₃, with OH or OSiH₃ on the centre, in which what changes is the number of OSiH₃ groups on the centre", "Si–CH₃, with OH or CH₃ on the centre, in which what changes is the number of CH₃ groups on the centre", "Si(OH)₃ bound to an organic group, in which what changes is the group that leaves", "Si(OH)₃ bound to a bridging C, in which what changes is the group that leaves", "Si(OH)₃–CH₃ with each etchant"], "structures_ang": {"the separate cluster": ["C -1.303 -0.130 0.599", "Si 0.368 -0.042 -0.171", "O 1.531 -0.867 0.659", "O 0.465 -0.794 -1.636", "O 0.737 1.563 -0.290", "H -1.301 0.343 1.595", "H -1.620 -1.178 0.714", "H -2.048 0.391 -0.025", "H 1.711 -0.606 1.575", "H -0.128 -0.497 -2.342", "H 1.587 1.818 -0.679"], "the reactants' complex": ["O -0.319 -1.997 -1.655", "Si -0.011 -0.481 -2.205", "O -1.102 0.580 -1.530", "O 1.493 0.042 -1.768", "C -0.130 -0.479 -4.041", "O -0.076 2.822 -0.601", "O -0.364 2.599 0.781", "C 0.485 1.747 1.386", "C 0.129 1.568 2.828", "O 1.400 1.188 0.807", "O -2.281 -0.295 0.699", "O -0.379 -2.241 1.061", "O 2.071 -1.348 1.803", "H -0.321 -2.158 -0.678", "H -1.599 0.273 -0.717", "H 1.554 0.502 -0.905", "H -0.023 0.545 -4.434", "H 0.665 -1.100 -4.484", "H -1.102 -0.877 -4.371", "H 2.231 -1.314 2.759", "H 1.045 1.653 3.429", "H -0.622 2.295 3.159", "H -0.268 0.547 2.948", "H -2.238 0.385 1.388", "H -1.633 -0.987 0.974", "H -0.583 -3.098 1.463", "H -0.500 2.014 -1.036", "H 0.512 -1.973 1.410", "H 1.968 -0.411 1.530"], "saddle 1": ["O 1.760 -0.716 0.563", "Si 0.554 -0.420 1.662", "O -0.814 0.355 1.067", "O 1.340 0.940 2.322", "C 0.268 -1.513 3.134", "O -0.460 -2.250 0.606", "O -0.147 -2.460 -0.789", "C -0.803 -1.688 -1.643", "C -0.453 -1.977 -3.070", "O -1.602 -0.820 -1.290", "O -1.187 1.716 -2.403", "O -0.643 2.631 -0.059", "O 1.806 2.989 0.599", "H 1.609 -1.474 -0.019", "H -1.291 -0.188 0.397", "H 0.945 1.312 3.124", "H 0.046 -0.894 4.019", "H 1.182 -2.089 3.352", "H -0.559 -2.222 2.989", "H 2.469 2.727 -0.058", "H 0.260 -2.806 -3.159", "H -0.024 -1.065 -3.514", "H -1.378 -2.215 -3.617", "H -1.443 0.802 -2.146", "H -1.977 2.103 -2.812", "H -0.825 2.372 -1.032", "H -0.750 1.744 0.460", "H 1.767 2.240 1.252", "H 0.349 2.865 0.065"], "intermediate 1": ["O 0.326 0.605 1.089", "Si -1.266 0.288 0.576", "O -1.475 -0.201 -1.039", "O -1.417 1.979 0.123", "C -2.684 0.279 1.804", "O -1.030 -1.546 1.077", "O -0.114 -2.302 0.246", "C 1.124 -2.419 0.741", "C 1.963 -3.340 -0.093", "O 1.504 -1.838 1.746", "O 0.424 3.684 -0.722", "O 0.710 0.336 -2.627", "O 1.860 1.586 -0.700", "H 0.749 -0.153 1.540", "H -1.574 -1.158 -1.153", "H -2.249 2.180 -0.328", "H -3.612 0.552 1.273", "H -2.506 1.058 2.562", "H -2.852 -0.678 2.317", "H 1.110 -0.516 -2.864", "H 1.463 -3.618 -1.029", "H 2.164 -4.247 0.499", "H 2.924 -2.849 -0.302", "H -0.324 3.117 -0.364", "H 0.626 4.330 -0.028", "H 1.326 1.160 0.075", "H -0.118 0.111 -2.132", "H 1.429 2.521 -0.759", "H 1.520 1.082 -1.528"], "saddle 2": ["O -0.067 0.000 -2.041", "Si -0.173 1.407 -1.048", "O 0.286 2.475 -2.256", "O -1.850 1.214 -0.863", "C -0.199 2.798 0.454", "O 0.997 0.962 0.097", "O 2.027 -0.350 -0.286", "C 2.092 -1.233 0.663", "C 3.131 -2.301 0.417", "O 1.388 -1.240 1.683", "O -2.669 0.480 1.590", "O -1.197 -1.586 1.442", "O -1.182 -2.196 -1.013", "H 0.837 -0.264 -2.267", "H 0.395 3.397 -1.982", "H -2.244 0.547 -1.445", "H -0.531 2.431 1.432", "H 0.721 3.384 0.556", "H -0.993 3.436 0.024", "H -2.065 -2.299 -1.402", "H 3.818 -2.320 1.277", "H 3.695 -2.131 -0.509", "H 2.618 -3.274 0.370", "H -1.778 -0.737 1.566", "H -2.366 1.123 2.250", "H -1.248 -1.857 0.436", "H -0.234 -1.343 1.600", "H -0.780 -1.393 -1.454", "H -2.426 0.871 0.708"], "the products' complex": ["O -1.856 -1.558 -2.952", "Si -0.763 -0.723 -2.071", "O -0.540 0.646 -2.918", "O 0.577 -1.609 -1.836", "C -2.493 0.435 -0.289", "O -1.345 -0.385 -0.557", "O 1.130 0.026 1.855", "C 0.557 -0.990 2.256", "C 0.963 -1.732 3.493", "O -0.462 -1.530 1.620", "O 1.324 2.173 -1.715", "O 2.498 -0.148 -0.672", "O 0.258 2.444 0.751", "H -2.197 -2.397 -2.608", "H 0.133 1.285 -2.563", "H 1.348 -1.144 -1.402", "H -2.607 0.508 0.801", "H -3.399 -0.017 -0.721", "H -2.351 1.443 -0.708", "H -0.713 -1.034 0.778", "H 1.737 -1.180 4.038", "H 1.348 -2.722 3.201", "H 0.085 -1.898 4.135", "H 1.685 2.996 -2.077", "H 0.923 2.400 -0.834", "H 2.287 0.718 -1.087", "H 2.134 -0.069 0.231", "H 0.452 1.554 1.117", "H -0.709 2.506 0.734"], "saddle 3": ["O 1.512 -0.462 0.473", "Si 0.219 -0.254 1.503", "O -1.175 0.292 0.792", "O 0.793 1.208 2.169", "C 0.036 -1.373 2.965", "O -0.422 -2.359 0.397", "O -0.360 -2.469 -1.045", "C -1.371 -1.914 -1.698", "C -1.294 -2.145 -3.179", "O -2.269 -1.280 -1.147", "O 2.701 1.585 -0.909", "O -1.197 2.728 -0.439", "O 1.164 3.104 0.461", "H 1.452 -1.297 -0.017", "H -1.644 -0.367 0.226", "H 0.338 1.527 2.962", "H -0.523 -2.290 2.739", "H -0.490 -0.833 3.770", "H 1.032 -1.652 3.346", "H 1.811 2.621 -0.177", "H -0.395 -2.706 -3.462", "H -1.306 -1.170 -3.689", "H -2.192 -2.700 -3.491", "H 2.322 0.769 -0.495", "H 2.494 1.518 -1.855", "H -1.259 2.594 -1.397", "H -1.271 1.822 -0.038", "H 1.058 2.431 1.227", "H 0.237 3.072 0.009"], "intermediate 2": ["O 1.859 -0.355 -0.257", "Si 0.525 -0.600 0.717", "O -0.879 0.220 0.288", "O 1.107 0.979 1.613", "C 0.573 -1.529 2.334", "O 0.022 -2.154 -0.118", "O 0.047 -2.096 -1.563", "C -1.153 -1.863 -2.125", "C -1.082 -1.992 -3.616", "O -2.151 -1.588 -1.483", "O -0.552 1.942 3.449", "O -0.681 2.475 -1.260", "O 1.604 3.064 0.085", "H 1.967 -0.997 -0.973", "H -1.532 -0.354 -0.155", "H 0.485 1.325 2.317", "H 0.117 -2.527 2.271", "H 0.050 -0.956 3.116", "H 1.620 -1.648 2.657", "H 2.392 2.947 -0.469", "H -0.047 -2.041 -3.977", "H -1.611 -1.143 -4.072", "H -1.609 -2.917 -3.900", "H -1.471 1.733 3.215", "H -0.423 1.535 4.321", "H -0.570 2.187 -2.179", "H -0.795 1.642 -0.741", "H 1.354 1.766 1.032", "H 0.832 2.946 -0.526"], "saddle 4": ["O 1.994 -1.740 1.075", "Si 0.874 -0.470 1.039", "O 1.701 0.319 -0.162", "O -0.408 -1.492 0.410", "C 0.983 -0.158 3.008", "O -0.261 0.757 1.478", "O -1.207 1.604 0.248", "C -2.286 1.011 -0.156", "C -3.249 1.911 -0.888", "O -2.544 -0.189 0.043", "O 0.927 2.797 -1.053", "O 2.121 -1.292 -2.361", "O 0.176 -2.986 -1.548", "H 1.806 -2.459 1.694", "H 1.418 1.225 -0.433", "H -0.195 -2.163 -0.355", "H 2.056 0.077 3.095", "H 0.404 0.583 3.565", "H 0.761 -1.163 3.399", "H -1.320 -1.036 0.282", "H -2.749 2.800 -1.292", "H -4.013 2.235 -0.162", "H -3.746 1.345 -1.687", "H 1.314 3.534 -0.556", "H 0.036 2.675 -0.672", "H 1.895 -0.793 -3.161", "H 2.024 -0.647 -1.618", "H 0.572 -3.833 -1.289", "H 0.917 -2.451 -1.944"]}, "notes_on_the_results": {"doubts": ["For intermediate 2: a further imaginary mode of 164i cm⁻¹ remained, though it was pushed along that mode and relaxed again."]}, "run_times": ["search by a learned potential (OrbMol-v2) plus a model of solvation (29 atoms): 823 s on 32 vCPUs (AMD EPYC).", "convergence of saddles, with the descents to their ends, by B3LYP-D4 in C-PCM water, in PySCF, 11 runs (29 atoms): 65 to 1,665 s each on 8 vCPUs (AMD EPYC, Intel Xeon).", "relaxation of the lowest candidates by B3LYP-D4 in C-PCM water, in PySCF, 5 runs (29 atoms): 319 to 569 s each on 8 vCPUs (AMD EPYC, Intel Xeon).", "vibrations by B3LYP-D4 in C-PCM water, in PySCF, 10 runs (18 to 29 atoms): 214 to 1,677 s each on 16 vCPUs (AMD EPYC, Intel Xeon).", "def2-TZVPD single points in PySCF, in four functionals in SMD water, and in ωB97M-V also in C-PCM and a vacuum, 10 runs (29 atoms): 510 to 845 s each on 8 vCPUs (AMD EPYC, Intel Xeon).", "search by a learned potential (OrbMol-v2) plus a model of solvation, 3 runs (11 to 18 atoms): 44 to 634 s each on 16 vCPUs (AMD EPYC).", "relaxation of the lowest candidates by B3LYP-D4 in C-PCM water, in PySCF, 5 runs (8 to 18 atoms): 30 to 246 s each on 4 vCPUs (AMD EPYC, Intel Xeon).", "vibrations by B3LYP-D4 in C-PCM water, in PySCF, 4 runs (8 to 12 atoms): 50 to 253 s each on 4 vCPUs (AMD EPYC, Intel Xeon).", "search by a learned potential (OrbMol-v2) plus a model of solvation, 2 runs (8 to 9 atoms): 22 to 279 s each on 4 vCPUs (AMD EPYC).", "def2-TZVPD single points in PySCF, in four functionals in SMD water, and in ωB97M-V also in C-PCM and a vacuum, 5 runs (8 to 18 atoms): 44 to 325 s each on 4 vCPUs (AMD EPYC)."]}